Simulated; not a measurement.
{"formula": "Cu2GaTeS2", "space_group": "Cc", "property": "orbital make-up of the electronic states", "method": {"name": "r²SCAN, with Löwdin's projections of the states", "program": "our DFT code", "known_error": "In our tests on 61 crystals, our DFT code and VASP agreed within 0.05 eV on a centre and 1 point on a share nine times in ten, but another choice of orbitals often changes a share by 10 to 60% of itself, and typically moves a centre by 0.1 eV, or by 0.3 for an early metal's d and 0.7 for a metal's p."}, "notes": ["Our DFT code projects the states on free atoms' orbitals, made orthogonal by Löwdin's method, and our own script averages over energy, so counts and shares are approximate.", "A shell's centre is the mean energy of the middle 80% of its filled states, over all its element's atoms, and its marks are the means around their 10% and 90% points. Its count includes its share of the bonds, so a formally empty shell has one too.", "Energies are from the Fermi level, and states are counted down to −12 eV, or −17 for Ga 4s, Ga 4p, Te 5s, Te 5p and S 3p. A shell may have gaps between its marks, so its centre is a mean and needn't be a level. Weight in a distant band can pull a mark far out, and the centre too.", "Densities of states are of both spins, and are converged to about 5%, except beside narrow peaks and in dips. Those at the Fermi level are averaged over about 0.1 eV, so beside a steep edge they take in its tail.", "The rest of the states lies in shells that aren't named, such as most elements' outer s, or in no orbital, as between the atoms. Most metals' empty p shells aren't projected on, so their neighbours' counts and shares take in part of that weight.", "These states are calculated without spin–orbit coupling, which would split Te 5p."], "structure": {"cell": {"a": 6.741, "b": 11.556, "c": 6.743, "beta": 109.15}, "sites": [["Cu", "4a", 0, 0.08, 0], ["Cu", "4a", 0.0594, 0.2305, 0.5033], ["Ga", "4a", 0.0633, 0.399, 0.0409], ["Te", "4a", 0.4066, 0.0917, 0.1321], ["S", "4a", 0.4142, 0.2572, 0.6458], ["S", "4a", 0.4194, 0.4159, 0.1446]], "relaxed_in": "r²SCAN", "starting_structure": "a calculated one from the Open Quantum Materials Database"}, "values": {"filled_shells": {"Cu 3d": {"electrons_per_atom": 9.7, "centre_eV": -2.19, "lower_mark_eV": -3.9, "upper_mark_eV": -0.9}, "Ga 4s": {"electrons_per_atom": 1.1, "centre_eV": -7.6, "lower_mark_eV": -13.6, "upper_mark_eV": -3.3}, "Ga 4p": {"electrons_per_atom": 1.8, "centre_eV": null, "lower_mark_eV": null, "upper_mark_eV": -1.4}, "Te 5s": {"electrons_per_atom": 1.7, "centre_eV": -11.28, "lower_mark_eV": -12.1, "upper_mark_eV": -6.6}, "Te 5p": {"electrons_per_atom": 4.4, "centre_eV": -2.82, "lower_mark_eV": -5.8, "upper_mark_eV": -0.5}, "S 3p": {"electrons_per_atom": 4.8, "centre_eV": -3.75, "lower_mark_eV": -5.8, "upper_mark_eV": -0.7}}, "states_at_the_fermi_level_per_eV_per_atom": 0.52, "mean_states_per_eV_per_atom_in_ranges_from_the_fermi_level": {"−1.5 to 0 eV": 0.89, "−0.3 to 0 eV": 0.69, "0 to 0.3 eV": 0.43, "0 to 1.5 eV": 0.11}, "shares_at_the_fermi_level_percent": {"Cu 3d": 39, "S 3p": 34, "Te 5p": 21, "Ga 4p": 2, "the rest": 4}, "states_at_the_fermi_level_per_eV_per_atom_of_its_element": {"Cu 3d": 0.6, "Ga 4s": 0.01, "Ga 4p": 0.048, "Te 5s": 0.013, "Te 5p": 0.65, "S 3p": 0.53}}, "ground_state": {"method": "r²SCAN", "program": "our DFT code", "energy_above_hull_meV_per_atom": 64, "magnetic_order": "none"}, "notes_on_the_results": {"notes": ["Part of Ga 4p lies far down, among the s bands, which pull its lower mark down to −13.2 eV, and can pull its centre too, which comes out at −5.81 eV, so neither is given as a value.", "Within 1.5 eV of the Fermi level the density of states, per eV and atom and averaged over about 0.1 eV, is highest (1.25) at the lower end of that range. Within 1.5 eV of the Fermi level it is lowest (0.000) at +1.45 eV."]}, "run_times": {"this_property": ["Our DFT code, r²SCAN single point with density of states (12 atoms, 294 k-points, 1,584-point k-mesh for the density of states): 1.8 min on 16 vCPUs (AMD EPYC)."]}}